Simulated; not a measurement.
{"formula": "YVO4", "space_group": "Cmcm", "property": "point defect", "of": {"defect": "Mo on V's site"}, "method": {"name": "r²SCAN supercell at one k-point, searched from several starting structures in PBEsol, relaxed in VASP, given its energies by single points in our DFT code, corrected for its size, and set against HSE06's band edges", "program": "VASP 6.6.1 for the supercells' structures, with our DFT code for their energies, our DFT code for the band edges and the permittivity, and pydefect 0.10.1 for the correction", "known_error": "Twenty donors' levels were 0.15 eV from measured ones on average, but the seven deeper than 0.1 eV were 0.4 off and the worst 1.4; formation energies were 0.5 eV off for Schottky and Frenkel pairs, nearly all in halides, and a like calculation of neutral oxygen vacancies was 0.8 eV off. All those tests but the oxygen vacancies' had VASP's energies for the supercells, and not our DFT code's. The cells weren't relaxed again in our DFT code, which would usually change the energies only slightly."}, "notes": ["Charges from +1 to −1 were calculated, in a supercell of 72 atoms whose images lie 9.7 Å apart. There, at one mean-value k-point, away from Γ, VASP relaxed eleven defect structures with PBEsol, and then, with r²SCAN, the best at each charge that the defect held. A relaxation stops, often at its first step in the second functional, once it is predicted to gain under 4 meV more in the first or 8 meV in the second, and that gain is counted. One that runs out of steps may have up to 50 meV left. The size correction (after Kumagai and Oba) uses a static permittivity of 9.8 to 16.8 by axis.", "Only the nearest neighbours are listed, so longer bonds may be left out. In such a compound of V, HSE06's gap may be too wide as well as too narrow, and the levels' depths err with it. The edges' error also passes into the formation energies of charged states, and of those with a shallow or localised carrier.", "The remaining notes are on the crystal's structure and ground state.", "In our tests on thirteen oxides of pentavalent V, the gap in r²SCAN was from 13% narrower than the measured one to 30% wider, and more often wider."], "caution": "Some of these results are doubtful; see the notes after them.", "values": {"host_band_gap_eV": 4.88, "stable_charges": [1, 0], "further_charges_may_be_stable": true, "transition_levels": [{"charges": "+1/0", "above_valence_band_eV": null, "below_conduction_band_eV": null}], "formation_energy_with_fermi_level_at_valence_band_top_eV": {"+1": -2.92, "0": null, "-1": 6.13}, "formation_energy_with_fermi_level_in_mid_gap_eV": -0.48, "growth_for_these_energies": {"favours_the_defect": "most", "chemical_potentials_from_elements_at_0_K_eV": {"Mo": -1.79, "V": -3.34}, "in_equilibrium_with": ["solid V₅O₉", "solid Y₂Mo₃O₁₂ from the Materials Project", "solid Y₂MoO₆ from the Materials Project"]}, "unpaired_electrons": {"+1": 0, "0": 1}}, "structure": {"cell": {"a": 5.781, "b": 8.639, "c": 7.165}, "sites": [["Y", "4a", 0, 0, 0], ["V", "4c", 0, 0.3648, 0.25], ["O", "8f", 0, 0.2555, 0.0582], ["O", "8g", 0.2452, 0.9757, 0.25]], "relaxed_in": "r²SCAN", "starting_structure": "a calculated one from the Open Quantum Materials Database"}, "ground_state": {"method": "r²SCAN", "program": "our DFT code", "energy_above_hull_meV_per_atom": 97, "magnetic_order": "none"}, "notes_on_the_results": {"notes": ["Aligned by the mean electrostatic potential, HSE06's valence-band top lies 0.68 eV below r²SCAN's, and its conduction-band bottom 0.53 eV above r²SCAN's, whose gap is 3.66 eV with the supercell's settings. Unless it is said below, a deep level stays put while those edges move, so its depth changes by that edge's shift.", "The formation energies and levels are from single points in our DFT code with r²SCAN, at the same k-point, on the structures that VASP relaxed: the perfect cell's and the defect's at charges of +1 and −1, and also as the trapped electron distorts it. The elements' energies are our DFT code's too, as the chemical potentials are. The structures, the spins, the orbitals that decide which states count and the relaxation that follows a capture are VASP's. So are r²SCAN's own gap and band edges above.", "It isn't known whether the defect can turn negative.", "At a charge of +1, it has 4 O at 1.73 to 1.80 Å, where V had 4 O at 1.67 to 1.76 Å. At a charge of 0 the defect has the localised electron. 66% of its orbital is on one Mo, with 17% in all on two O nearby. The Mo's 4 bonds to O, of 1.73 to 1.80 Å, lengthen by 0.06 Å.", "The following capture's numbers are only for information, and aren't settled, since the energy of one of its two charges isn't. At a charge of 0 the defect can capture a hole from the valence-band top, which frees 3.79 eV. The atoms then move, by 2.3 amu^½ Å in mass-weighted distance, and give 1.11 eV to phonons, so the emission peaks at 2.68 eV. Of that relaxation, 0.37 eV is the correction for the cell's size, mostly for the ions' polarisation beyond it. The motion and its forces are only those within the cell. By the forces that set off that motion, the phonons' mean energy is 89 meV, and so the Huang–Rhys factor is 13. That makes the band 0.74 eV wide at half its height in the cold, and 0.76 eV at 300 K. The two states' parabolas cross 1.6 eV up, which is the classical barrier to capture without light. Any error in HSE06's gap passes into these energies.", "Where Mo has a partly filled d or f shell, its levels are less sure, since r²SCAN misplaces such a shell. At a charge of −1 the extra electrons spread widely from each of the search's usual starting structures that settled in PBEsol, whose conduction band lies too low. So four distorted starting structures were relaxed again at a k-point where that band lies 0.15 eV higher. The lowest structure that kept those electrons localised was relaxed in r²SCAN at the usual k-point, and kept them there too.", "At a charge of 0 the electron settles deeply on Mo, whose empty d levels r²SCAN may put far too low, so that charge's energy and levels aren't settled.", "These numbers aren't settled, and are only for information. With the Fermi level at the valence-band top, the formation energy came out at 0.88 eV at a charge of 0. A localised carrier's energy is from an orbital of the distorted cell without it, and moves with its band edge from r²SCAN to HSE06. Counted from the valence-band top, the runs put the level (+1/0) at 3.79 eV.", "O₂ is taken as no richer than at 1000 K and 1 bar, and all else is at 0 K. With the Fermi level less than 2.92 eV above the valence-band top its energy is below zero, so it would form until it had pushed the Fermi level back.", "The remaining notes are on the crystal's structure and ground state.", "The crystal lies 97 meV per atom above another structure of this formula, a measured one (COD 9009764) in space group I4_1/amd."]}, "run_times": {"this_property": ["Our DFT code, r²SCAN single point (12 atoms, 48 k-points): 8 s on 4 vCPUs (Intel Xeon).", "Our DFT code, HSE06 single point with band energies (12 atoms, 32 k-points, bands at 1 k-point): 20 s on 16 vCPUs (AMD EPYC).", "Our DFT code, r²SCAN single point with band energies (12 atoms, 120 k-points, bands at 4 k-points): 14 s on 4 vCPUs (Intel Xeon).", "Our DFT code, r²SCAN DFPT Γ-point phonons, permittivity and Born charges with their ground state (12 atoms, 48 k-points, further k-points of its own for the field's response): 18 s on 16 vCPUs (AMD EPYC).", "pydefect, finite-size charge corrections, 20 runs: 2 to 4 s each on 4 vCPUs, summing to 55 s.", "Our DFT code, r²SCAN single point, 4 runs (72 atoms, 1 k-point): from 30 s to 2.2 min (both of those: charged cell) on 4 vCPUs (Intel Xeon), summing to 4.1 min.", "Our DFT code, r²SCAN single point with band energies (12 atoms, 120 k-points, bands at 16 k-points): 14 s on 4 vCPUs (Intel Xeon).", "Its runs, timed or not, include those on the perfect crystal, and any on an element, but not those behind its hull of competing phases."]}}